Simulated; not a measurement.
{"formula": "Tl3RhF7", "space_group": "P1", "property": "band gap", "method": {"name": "HSE06, without phonons or spin–orbit coupling", "program": "dft", "known_error": "In our one test on a magnet of a 4d or 5d metal HSE06's gap was about 2 eV wider than the measured one, and in 44 magnetic insulators of 3d metals it missed by 0.7 eV on average."}, "notes": ["Whether the gap is direct is judged in the zone of the magnetic cell, which is twice as large as the crystal's primitive cell and folds its bands.", "Spin–orbit coupling, which is left out, may narrow or close this gap.", "In our tests on 202 insulators with thallium, it took 0.15 eV off the gap in the median, and up to 1.0.", "An atomic sphere holds only a third to three quarters of a 4d or 5d ion's spin.", "The remaining notes are on the crystal's structure and ground state.", "The magnetic orders were compared without spin–orbit coupling, which is strong on Rh, and can change which is lowest.", "r²SCAN+rVV10 can choose the wrong magnetic order, or give one to a crystal that really has none."], "caution": "The crystal's structure or ground state is in some doubt; see the notes after the results.", "values": {"band_gap_eV": 0.82, "gap_type": "indirect, but nearly direct", "least_direct_gap_eV": 0.85, "band_gap_with_spin_orbit_eV": null, "sizes_of_the_largest_moments_within_atomic_spheres_μB": {"Rh": 0.58}}, "structure": {"cell": {"a": 5.276, "b": 6.33, "c": 6.358, "alpha": 106.94, "beta": 110.2, "gamma": 92.04}, "sites": [["Tl", "1a", 0, 0, 0], ["Tl", "1a", 0.2925, 0.7616, 0.4608], ["Tl", "1a", 0.5857, 0.5566, 0.0455], ["Rh", "1a", 0.7957, 0.2845, 0.5563], ["F", "1a", 0.0396, 0.3743, 0.4267], ["F", "1a", 0.0842, 0.3443, 0.8609], ["F", "1a", 0.3388, 0.8127, 0.8509], ["F", "1a", 0.5045, 0.2297, 0.261], ["F", "1a", 0.5533, 0.1902, 0.6886], ["F", "1a", 0.7238, 0.5918, 0.661], ["F", "1a", 0.8613, 0.9747, 0.4621]], "relaxed_in": "r²SCAN+rVV10", "starting_structure": "a calculated one from the Alexandria database"}, "ground_state": {"method": "r²SCAN+rVV10", "program": "dft", "energy_above_hull_meV_per_atom": 56, "band_gap_eV": 0.16, "band_gap_with_spin_orbit_eV": 0.15, "magnetic_order": "antiferromagnetic", "kind_of_order_is_decided_in_this_method": false}, "notes_on_the_results": {"notes": ["HSE06 with spin–orbit coupling isn't set up here for magnets. The change that the coupling makes in r²SCAN+rVV10 would leave a gap of 0.80 eV, but what it does to this partly filled shell there needn't hold in HSE06.", "The remaining notes are on the crystal's structure and ground state.", "The crystal's relaxation began in space group Cm with 11 atoms in the primitive cell, and didn't keep that symmetry.", "The magnetic order is undecided, since the lowest states are too close to rank with confidence."]}, "run_times": {"this_property": ["HSE06 single point with band energies, 4 runs (22 atoms, 18 k-points, spin-polarised): from 1.8 min (bands at 8 k-points) to 3.0 min (bands at 15 k-points) on 16 vCPUs, summing to 9.3 min.", "PBEsol+U single point, 5 runs (22 atoms, 8 k-points, spin-polarised): 11 to 19 s each on 4 vCPUs (AMD EPYC), summing to 77 s.", "PBEsol+U search for the lowest filling of the orbitals (22 atoms, 8 k-points, spin-polarised, light settings): 1.8 min on 4 vCPUs (AMD EPYC).", "Together these used 2.7 vCPU-hours."]}}